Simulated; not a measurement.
{"formula": "Zr5CoAu2", "space_group": "Pbam", "property": "magnetic ground state among collinear orders", "method": {"name": "r²SCAN", "program": "dft", "known_error": "On metals of V to Ni other than oxides and halides in our tests, it told rightly whether a magnet has a net moment or is an antiferromagnet in 82 of 96, made strong magnets' net moments 14% too large on average, and gave moments to 13 of 22 that have no magnetic order. Its competing phases and elements may have used any of our builds. Put on one zero, their energies agreed within 0.13 meV per atom in nine of ten, but about one magnetic run in fifty ended in another state."}, "notes": ["The values leave out spin–orbit coupling.", "r²SCAN puts the magnetic metals Cr, Fe and Co too low in energy beside many of their compounds, so one that has been made can seem unstable, most of all where that element is among its competing phases."], "structure": {"cell": {"a": 7.348, "b": 10.819, "c": 4.094}, "sites": [["Zr", "2a", 0, 0, 0], ["Zr", "4g", 0.1475, 0.2913, 0], ["Zr", "4h", 0.1776, 0.5707, 0.5], ["Co", "2c", 0, 0.5, 0], ["Au", "4h", 0.0728, 0.8309, 0.5]], "relaxed_in": "r²SCAN", "starting_structure": "a calculated one from the Alexandria database"}, "values": {"magnetic_order": "none", "kind_of_order_is_decided_in_this_method": true, "net_moment_μB_per_formula_unit": 0.0}, "ground_state": {"method": "r²SCAN", "program": "dft", "energy_above_hull_meV_per_atom": 62}, "notes_on_the_results": {"notes": ["No lower state came from starting with parallel or opposed spins."]}}